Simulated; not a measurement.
{"formula": "NaAuNpSe3", "space_group": "Cmcm", "property": "band gap", "method": {"name": "HSE06, without phonons or spin–orbit coupling", "program": "dft", "known_error": "We have no test on such magnets, and in our tests on four magnetic dioxides of actinides HSE06 missed the measured gap by 0.3 eV on average."}, "notes": ["The least direct gap is taken within one spin.", "HSE06's band edges were sought on its k-mesh, at points where the ground state's bands lie at or near their edges, and where its own levels pointed to a narrower gap. So a place that symmetry doesn't fix is usually taken from those bands, and is only rough.", "Spin–orbit coupling, which is left out, splits a partly filled f shell, and may change this gap markedly.", "Coordinates of k are in the reciprocal axes of the conventional cell.", "The remaining notes are on the crystal's structure and ground state.", "A partly filled 5f shell has several states in r²SCAN, and a calculation can end in one that is up to 0.1 eV per atom above the lowest, with another gap and another ranking of the magnetic orders.", "The ground state's moments on neptunium are the spins alone, without the orbital moments that spin–orbit coupling brings. The real moments on neptunium, and their order, may be quite different, or they may vanish.", "r²SCAN puts the filled 5f levels of neptunium too high and the empty ones too low, so the real gap may be much wider than r²SCAN's.", "r²SCAN+rVV10 can choose the wrong magnetic order, or give one to a crystal that really has none."], "caution": "The crystal's structure or ground state is in some doubt; see the notes after the results.", "values": {"band_gap_eV": 1.23, "gap_type": "between opposite spins", "valence_top_at": "Γ", "conduction_bottom_at": "near k = (0.31, 1, 0)", "least_direct_gap_eV": 1.54, "least_direct_gap_at": "zone-boundary point k = (0.5, 0.5, 0)", "band_gap_with_spin_orbit_eV": null}, "structure": {"cell": {"a": 4.099, "b": 13.528, "c": 10.641}, "sites": [["Na", "4c", 0, 0.2404, 0.25], ["Au", "4c", 0, 0.5365, 0.25], ["Np", "4a", 0, 0, 0], ["Se", "4c", 0, 0.9126, 0.25], ["Se", "8f", 0, 0.3587, 0.5516]], "relaxed_in": "r²SCAN+rVV10", "starting_structure": "a calculated one from the Open Quantum Materials Database"}, "ground_state": {"method": "r²SCAN+rVV10", "program": "dft", "energy_above_hull_meV_per_atom": null, "band_gap_eV": 0.67, "band_gap_with_spin_orbit_eV": 0.63, "magnetic_order": "ferromagnetic", "kind_of_order_is_decided_in_this_method": false}, "notes_on_the_results": {"notes": ["The valence top is in the minority spin, and the conduction bottom in the other.", "HSE06 with spin–orbit coupling isn't set up here for magnets. The change that the coupling makes in r²SCAN+rVV10 would leave a gap of 1.19 eV, but what it does to this partly filled shell there needn't hold in HSE06.", "The remaining notes are on the crystal's structure and ground state.", "The magnetic order is undecided, since the states that were compared may fill their orbitals differently.", "Two rougher runs on one structure, from the same starting spins, ended 30 meV per atom apart, probably in different states of the electrons, so the differences between the crystal's magnetic orders are in doubt."]}, "run_times": {"this_property": ["HSE06 single point with band energies, 2 runs (12 atoms, 24 k-points, bands at 6 k-points, spin-polarised): 11 to 16 min each on 16 vCPUs (Intel Xeon).", "PBEsol+U single point, 2 runs (12 atoms, 12 k-points, spin-polarised): 19 to 68 s each on 4 vCPUs (Intel Xeon).", "PBEsol+U search for the lowest filling of the orbitals (12 atoms, 12 k-points, spin-polarised, light settings): 48 s on 4 vCPUs (Intel Xeon).", "Together these used 7.3 vCPU-hours."]}}